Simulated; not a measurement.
{"formula": "BeP2", "space_group": "C2/c", "property": "point defect", "of": {"defect": "O on P's site", "site": ["P", "8f", 0.1659, 0.064, 0.9158]}, "method": {"name": "DD-RSH-CAM supercell at one k-point, with the atoms held where r²SCAN left them after a search in PBEsol, and corrected for its size", "program": "VASP 6.6.1, with our DFT code for the band gap and the permittivities, and pydefect 0.10.1 for the correction", "known_error": "Seventeen donors' levels were 0.19 eV from measured ones on average, but the six deeper than 0.1 eV were 0.4 off and the worst 1.7."}, "notes": ["Charges from +1 to −1 were calculated, in a supercell of 72 atoms whose images lie 10.0 Å apart. There, at one mean-value k-point, away from Γ, VASP relaxed eleven defect structures with PBEsol, and then, with r²SCAN, the best at each charge that the defect held. A relaxation stops, often at its first step in the second functional, once it is predicted to gain under 4 meV more in the first or 8 meV in the second, and that gain is counted. One that runs out of steps may have up to 50 meV left. The size correction (after Kumagai and Oba) uses a static permittivity of 9.2 to 9.4 by axis. Of three sites it is on the one that is lowest at a charge of +1, by 0.94 and 1.08 eV in PBEsol. Its other charges were started only there, and on another site its levels may differ. Of the five sites that P has, only three were calculated.", "Only the nearest neighbours are listed, so longer bonds may be left out."], "caution": "Some of these results are doubtful; see the notes after them.", "structure": {"cell": {"a": 10.041, "b": 10.04, "c": 7.923, "beta": 108.42}, "sites": [["Be", "8f", 0.0835, 0.1864, 0.0765], ["Be", "8f", 0.1703, 0.4394, 0.4269], ["P", "4e", 0, 0.067, 0.25], ["P", "4e", 0, 0.5578, 0.25], ["P", "8f", 0.0807, 0.312, 0.5796], ["P", "8f", 0.1659, 0.064, 0.9158], ["P", "8f", 0.2462, 0.3122, 0.2531]], "relaxed_in": "r²SCAN", "starting_structure": "a calculated one from the Materials Project"}, "values": {"host_band_gap_eV": 1.58, "stable_charges": [0, -1], "transition_levels": [{"charges": "0/-1", "above_valence_band_eV": 0.95, "below_conduction_band_eV": 0.63}]}, "ground_state": {"method": "r²SCAN", "program": "our DFT code", "energy_above_hull_meV_per_atom": 0, "magnetic_order": "none"}, "notes_on_the_results": {"notes": ["VASP then ran DD-RSH-CAM on three of the defect's structures and on the perfect cell, with the atoms held. Those are the states that were stable in r²SCAN or might become so, and the hybrid hasn't tested any other charge. The valence-band top is the perfect cell's highest level, moved by r²SCAN's step from its k-point to the true top, and the gap of 1.6 eV is DD-RSH-CAM's by our DFT code. DD-RSH-CAM's share of exact exchange falls from 100% at short range to 11% at long range, which is the inverse of the crystal's electronic permittivity, and is half way between at 0.4 Å.", "As the Fermi level rises through the gap, the defect's charge goes from 0 to −1. (0/−1) lies 0.95 eV above the valence-band top and 0.63 eV below the conduction-band bottom. No positive state was found to be stable in the gap (though the crossing (+1/0) lies only 0.14 eV inside the valence band).", "Counting from the valence-band top, the study from r²SCAN's energies, in HSE06's gap of 1.5 eV, has (0/−1) at 0.97 eV. That puts (0/−1) 0.58 eV below HSE06's conduction-band bottom. Not all of that study's levels are settled.", "At a charge of 0, with one unpaired electron and 60% of the atoms' spin on one P, it has 2 Be at 1.68 Å and 1 P at 1.74 Å, where P had 2 Be at 2.12 Å and 2 P at 2.20 Å, and lies 0.5 Å off the site. At a charge of −1, it has 2 Be at 1.67 Å and 1 P at 1.73 Å, where P had 2 Be at 2.12 Å and 2 P at 2.20 Å, and lies 0.6 Å off the site.", "At a charge of −1, DD-RSH-CAM leaves a force of 0.7 eV/Å, net of any in the perfect cell, on an atom, so that state might gain up to some tenths of an eV by relaxing.", "The remaining notes are on the crystal's structure and ground state.", "At its size, the gap in r²SCAN is typically 20 to 40% too narrow, by our tests, and can be under half the real one."]}, "run_times": {"this_property": ["Our DFT code, r²SCAN DFPT permittivity and Born charges with their ground state (24 atoms, 60 k-points, further k-points of its own for the field's response): 44 s on 16 vCPUs (AMD EPYC).", "Our DFT code, RPA@r²SCAN dielectric matrix at one q-point with its ground state (24 atoms, 2 k-points, 1,581 empty bands, 150 eV screening cutoff): 64 s on 16 vCPUs (Intel Xeon).", "Our DFT code, DD-RSH-CAM single point (24 atoms, 45 k-points): 1.8 min on 16 vCPUs (AMD EPYC).", "Our DFT code, DD-RSH-CAM's screened stand-in single point with band energies (24 atoms, 45 k-points, bands at 4 k-points): 3.3 min on 16 vCPUs (AMD EPYC).", "Our DFT code, r²SCAN single point (24 atoms, 32 k-points): 19 s on 4 vCPUs (Intel Xeon).", "Our DFT code, HSE06 single point with band energies (24 atoms, 45 k-points, bands at 4 k-points): 2.4 min on 16 vCPUs (AMD EPYC).", "Our DFT code, r²SCAN single point with band energies (24 atoms, 48 k-points, bands at 4 k-points): 22 s on 4 vCPUs (Intel Xeon).", "Our DFT code, r²SCAN DFPT Γ-point phonons, permittivity and Born charges with their ground state (24 atoms, 60 k-points, further k-points of its own for the field's response): 52 s on 16 vCPUs (AMD EPYC).", "pydefect, finite-size charge corrections, 12 runs: 2 to 3 s each on 4 vCPUs (AMD EPYC), summing to 28 s.", "Its runs, timed or not, include those on the perfect crystal, and the semilocal search for the defect's structures."]}}